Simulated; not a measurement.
{"formula": "In2AlSbSe6", "space_group": "C2/c", "property": "spin–orbit splittings at the band edges", "method": {"name": "r²SCAN with spin–orbit coupling", "program": "dft", "known_error": "In our tests on 11 semiconductors with no atom heavier than tellurium, r²SCAN's split-off energies were typically 5% under the measured ones (in Carrier and Wei, arXiv:cond-mat/0403409), while its gaps are usually too narrow, and its spin splittings have had only one test against measurement (Sakano et al., arXiv:1205.3005)."}, "notes": ["The bands, and so the gap, were made self-consistent with spin–orbit coupling, with no atom moved.", "The crystal has an inversion, which with time reversal keeps every level twofold, so no band's spins are split.", "Coordinates of k are in the reciprocal axes of the conventional cell.", "The remaining notes are on the crystal's structure and ground state.", "The gap in r²SCAN+rVV10 is typically 20 to 30% too narrow, by our tests."], "values": {"r²SCAN_gap_without_the_coupling_eV": 1.47, "r²SCAN_gap_with_the_coupling_eV": 1.43, "valence_top_at": "near k = (0, 0.42, 0)", "conduction_bottom_at": "near k = (0.21, 0, 0.01)", "valence_spin_splitting_meV": 0, "valence_spin_splitting_coefficient_α_eV_Å": 0, "conduction_spin_splitting_meV": 0, "conduction_spin_splitting_coefficient_α_eV_Å": 0}, "structure": {"cell": {"a": 13.635, "b": 13.638, "c": 7.007, "beta": 112.85}, "sites": [["In", "8f", 0.0867, 0.0935, 0.1236], ["Al", "4e", 0, 0.6721, 0.25], ["Sb", "4e", 0, 0.4201, 0.25], ["Se", "8f", 0.1235, 0.4399, 0.6858], ["Se", "8f", 0.1279, 0.0813, 0.5261], ["Se", "8f", 0.1307, 0.2669, 0.0631]], "relaxed_in": "r²SCAN+rVV10", "starting_structure": "a calculated one from the Alexandria database"}, "ground_state": {"method": "r²SCAN+rVV10", "program": "dft", "energy_above_hull_meV_per_atom": 85, "magnetic_order": "none"}, "notes_on_the_results": {"notes": ["Without the coupling, neither edge is a threefold level that lies clear of the other bands, so no split-off energy is given."]}, "run_times": {"this_property": ["r²SCAN single point (20 atoms, 18 k-points): 19 s on 4 vCPUs (AMD EPYC).", "r²SCAN single point (20 atoms, 75 k-points): 15 s on 16 vCPUs (AMD EPYC).", "r²SCAN single point with band energies, 4 runs (20 atoms, 18 k-points): from 10 s (bands at 17 k-points) to 27 s (bands at 34 k-points) on 16 vCPUs, summing to 77 s.", "r²SCAN+SOC single point with band energies (20 atoms, 18 k-points, with a search for the band edges over many further k-points): 28 s on 16 vCPUs (Intel Xeon).", "Together these used 33 vCPU-minutes."]}}